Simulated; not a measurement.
{"formula": "MnPt5Cu4", "space_group": "Pmma", "property": "Bader charges", "method": {"name": "r²SCAN, with Bader's analysis of the density", "program": "our DFT code", "known_error": "In our tests on over 100 crystals, our DFT code's and VASP's mean charges of an element differed by 0.01 e in the median, and by about 0.3 e at most, in perchlorates, where our DFT code's match a calculation with all the electrons."}, "notes": ["Sites are numbered by element in the order of the structure's list, and are given only where an element's atoms differ by 0.05 e or more.", "A Bader charge is not an oxidation state: in a salt it's usually smaller, and in an alloy it also counts how the atoms share the space.", "Our own script averages the atoms' charges, and gives any maximum of the density on a bond between two like atoms of a non-metal or metalloid to those atoms.", "Electrons between the atoms, as in an electride, count as an atom's unless the density has a maximum there.", "The values leave out spin–orbit coupling.", "The remaining notes are on the crystal's structure and ground state.", "r²SCAN can give a metal moments that are too large, or that the real one lacks, and can choose the wrong order."], "caution": "The crystal's structure or ground state is in some doubt; see the notes after the results.", "structure": {"cell": {"a": 4.36, "b": 14.232, "c": 4.414}, "sites": [["Mn", "2e", 0.25, 0, 0.2169], ["Pt", "2f", 0.25, 0.5, 0.709], ["Pt", "4k", 0.25, 0.1047, 0.7148], ["Pt", "4k", 0.25, 0.3027, 0.7089], ["Cu", "4k", 0.25, 0.2057, 0.2056], ["Cu", "4k", 0.25, 0.4015, 0.2046]], "relaxed_in": "r²SCAN", "starting_structure": "a calculated one from the Alexandria database"}, "values": {"mean_charges_e": {"Mn": 1.04, "Pt": -0.52, "Cu": 0.39}, "charges_of_unlike_sites_e": {"Pt1": -0.4, "Pt2": -0.68, "Pt3": -0.41}, "mean_basin_volumes_Å3": {"Mn": 9.7, "Pt": 17.4, "Cu": 10.0}}, "ground_state": {"method": "r²SCAN", "program": "our DFT code", "energy_above_hull_meV_per_atom": 51, "magnetic_order": "antiferromagnetic"}, "notes_on_the_results": {"notes": ["The remaining notes are on the crystal's structure and ground state.", "The crystal's relaxation began in space group P4/mmm with 10 atoms in the primitive cell, and didn't keep that symmetry.", "Against the structure on which the magnetic orders were first compared, the lowest one's relaxation strains the crystal by up to 2.1% and shifts atoms by up to 0.20 Å."]}, "run_times": {"this_property": ["Our DFT code, r²SCAN single point with Bader charges (40 atoms, 200 k-points, spin-polarised): 3.8 min on 16 vCPUs (AMD EPYC)."]}}